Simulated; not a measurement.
{"formula": "Li2CaSnF8", "space_group": "I-4", "property": "band gap", "method": {"name": "HSE06, without phonons or spin–orbit coupling, but for the values that name the coupling", "program": "dft"}, "notes": ["HSE06's band edges were sought on its k-mesh, at points where the ground state's bands lie at or near their edges, and where its own levels pointed to a narrower gap. So a place that symmetry doesn't fix is usually taken from those bands, and is only rough.", "The change that spin–orbit coupling makes to the gap is from HSE06 made self-consistent with it.", "Coordinates of k are in the reciprocal axes of the conventional cell."], "structure": {"cell": {"a": 5.074, "c": 10.467}, "sites": [["Li", "2a", 0, 0, 0], ["Li", "2c", 0, 0.5, 0.25], ["Ca", "2b", 0, 0, 0.5], ["Sn", "2d", 0, 0.5, 0.75], ["F", "8g", 0.1478, 0.2872, 0.9105], ["F", "8g", 0.188, 0.7863, 0.3201]], "relaxed_in": "r²SCAN", "starting_structure": "a calculated one from the Open Quantum Materials Database"}, "values": {"band_gap_eV": 7.24, "gap_type": "indirect", "valence_top_at": "near k = (0.11, 0.17, 1)", "conduction_bottom_at": "Γ", "least_direct_gap_eV": 7.42, "least_direct_gap_at": "Γ", "band_gap_with_spin_orbit_eV": 7.24, "least_direct_gap_with_spin_orbit_eV": 7.41}, "ground_state": {"method": "r²SCAN", "program": "dft", "energy_above_hull_meV_per_atom": 42, "band_gap_eV": 5.78, "band_gap_with_spin_orbit_eV": 5.79, "magnetic_order": "none"}, "notes_on_the_results": {"on_the_method": {"known_error": "In our tests on 19 halides to which it gave over 6 eV, HSE06 was 2 eV narrower than the measured gap on average."}}, "run_times": {"this_property": ["HSE06 single point with band energies, 2 runs (12 atoms, bands at 1 k-point): 12 s (32 k-points) and 15 s (4×4×4 k-mesh) on 16 vCPUs (Intel Xeon).", "HSE06+SOC single point with band energies (12 atoms, 32 k-points, bands at 1 k-point): 40 s on 16 vCPUs (Intel Xeon).", "Together these used 18 vCPU-minutes."]}}